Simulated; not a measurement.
{"formula": "Mn2VAl", "space_group": "Fm-3m", "property": "a structure, formation energy and energy above competing phases from up to four learned potentials", "method": {"name": "a look by learned potentials, starting from the crystal as relaxed in r²SCAN", "program": "UPET 0.3.1; MACE 0.3.16; ASE 3.30", "run_in": "the learned potential PET-OMATPES", "as_run": ["Learned potentials relaxed the crystal again, with its symmetry kept, so the structure and all values here come from their relaxations and not from DFT's. They give no moments and no gap. This is PET-OMATPES's structure."], "in_general": "Up to four learned potentials, and not DFT, relax the crystal, its elements and its likeliest competing phases: PET-MAD 1.6 and PET-OMATPES, which learned r²SCAN, and PET-OMat and MACE-MPA-0, which learned PBE. The first that suits it gives the values. None has dispersion or tells magnetic orders apart. For nine in ten dense, nonmagnetic crystals, volume was within 1% of r²SCAN's, and energy above competing phases within 25 meV per atom. ASE relaxes each structure, and our own scripts compare their energies. A gas is taken as a solid, with a fixed correction to r²SCAN's gas in the potentials that learned that functional.", "caveats": ["In our tests against r²SCAN, PET-OMATPES's formation energies were typically 0.05 eV too low for each Mn (with a scatter of 0.07)."]}, "notes": ["potential | learned from | space group | volume (Å³ per atom) | formation energy (eV per atom) | height above the lowest mixture (meV per atom)", "In our tests against r²SCAN, PET-OMATPES's formation energies were typically 0.05 eV too low for each Mn (with a scatter of 0.07).", "Fixed settings of the potentials' relaxations of a crystal and its competing phases, unless a run says otherwise: BFGS moves the atoms and the cell together, in steps of up to 0.15 Å, until the forces are under 0.003 eV/Å or ten energies in a row lie within 0.04 meV per atom. It stops after 300 steps, or fewer in a cell of over 20 atoms, and has then settled only if its energy moved by under 2 meV per atom in the last fifth of those steps."], "caution": "Some of these results are doubtful; see the notes after them.", "structure": {"cell": {"a": 6.055}, "sites": [["Mn", "8c", 0.25, 0.25, 0.25], ["V", "4a", 0, 0, 0], ["Al", "4b", 0.5, 0.5, 0.5]], "relaxed_in": "r²SCAN", "starting_structure": "a calculated one from the Materials Project"}, "values": {"volume_in_a_learned_potential_at_its_own_relaxed_structure_in_Å³_per_atom": 13.93, "formation_energy_in_a_learned_potential_at_its_own_relaxed_structures_in_eV_per_atom": -0.444, "energy_above_competing_phases_in_a_learned_potential_at_its_own_relaxed_structures_in_meV_per_atom": -59}, "notes_on_the_results": {"notes": ["Learned potentials relaxed the crystal again, with its symmetry kept, so the structure and all values here come from their relaxations and not from DFT's. They give no moments and no gap. This is PET-OMATPES's structure.", "Relaxed Mn₂VAl: space group Fm-3m, 4 atoms in the primitive cell, 13.93 Å³ per atom, 5.60 g/cm³", "{\"group\": \"Fm-3m\", \"cell\": {\"a\": 6.063}, \"sites\": [[\"Mn\", \"8c\", 0.25, 0.25, 0.25], [\"V\", \"4a\", 0, 0, 0], [\"Al\", \"4b\", 0.5, 0.5, 0.5]]}", "Neighbours: Mn has 4 Al at 2.63 Å, 4 V at 2.63 Å and 6 Mn at 3.03 Å. V has 8 Mn at 2.63 Å and 6 Al at 3.03 Å. Al has 8 Mn at 2.63 Å and 6 V at 3.03 Å.", "PET-OMATPES | r²SCAN | Fm-3m | 13.93 | −0.444 | −59", "PET-OMat | PBE | Fm-3m | 12.30 | −0.318 | −36", "MACE-MPA-0 | PBE | Fm-3m | 12.17 | −0.310 | −21", "Each potential's energies are on its own scale. It relaxed the elements too, and the listed phases that were likeliest to compete: 8 compounds of other formulas. In PET-OMATPES the energy above these competing phases is −59 meV per atom, which is the height above the mixture.", "PET-MAD is left out, since it learned from calculations without spin. Given the above, the following numbers count as no result, and can be far off. PET-MAD gave a volume of 11.71 Å³ per atom, a formation energy of −0.325 eV per atom and a height of 23 meV per atom above the lowest mixture.", "In PET-OMATPES, the lowest mixture is 50% V₃Mn₉Al₄ (from the Materials Project, space group R-3m) and 50% V₅Mn₇Al₄ (from the Materials Project, space group R3m), by atoms. In PET-OMat, it is 35% V₂Mn₃Al (from Alexandria, space group Cmmm), 35% V₂Mn₄Al₃ (from Alexandria, space group P-3m1) and 31% V₃Mn₉Al₄ (from the Materials Project, space group R-3m), by atoms. In MACE-MPA-0, it is 75% V₂Mn₃Al (from Alexandria, space group Cmmm) and 25% MnAl (from the Materials Project, space group P4/mmm), by atoms. In PET-MAD, it is 64% V₂Mn₄Al₃ (from Alexandria, space group P-3m1), 29% V₃Mn₄Al (from Alexandria, space group Pmmm) and 7% elemental Mn (space group I-43m), by atoms.", "Relaxing the crystal took 5 steps in PET-OMATPES (from PET-OMat's result), 4 steps in PET-OMat and 5 steps in MACE-MPA-0."]}, "run_times": {"this_calculation": ["The learned potentials MACE-MPA-0, PET-MAD, PET-OMat and PET-OMATPES, relaxation in each, 14 runs: from 16 s (1 atom) to 52 s (16 atoms) on 4 vCPUs, summing to 7.9 min."]}}